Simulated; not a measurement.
{"formula": "CuCoGaF6", "space_group": "P-31c", "property": "refractive index and optical absorption", "method": {"name": "r²SCAN+U by independent particles, moved to HSE06's gap, without excitons, local fields, phonons or spin–orbit coupling", "program": "dft", "known_error": "We have no test on magnets, and in our tests on 54 other crystals with direct gaps over 1.2 eV, it missed the refractive index measured below the gap by 3% on average."}, "notes": ["HSE06 can hold up moments and open a false gap in a compound that is really a metal, as many with one d electron or a mixed valence are.", "The onsets share the error of HSE06's gap. In our tests on 44 magnetic insulators of 3d metals, HSE06 missed the measured gap, mostly an edge of absorption, by 0.7 eV on average, and was usually too wide.", "The remaining notes are on the crystal's structure and ground state.", "In our tests on five chlorides and bromides, the gap in r²SCAN with a U was up to 1.5 eV too narrow. We have tested no fluoride, whose gap may be several eV too narrow.", "r²SCAN+U can choose the wrong magnetic order, or give one to a crystal that really has none."], "caution": "Some of these results are doubtful; see the notes after them.", "structure": {"cell": {"a": 5.223, "c": 9.13}, "sites": [["Cu", "2b", 0, 0, 0], ["Co", "2c", "1/3", "2/3", 0.25], ["Ga", "2d", "2/3", "1/3", 0.25], ["F", "12i", 0.0212, 0.3667, 0.637]], "relaxed_in": "r²SCAN+U (U = 2.3 eV on Co)", "starting_structure": "a calculated one from the Alexandria database"}, "values": {"refractive_index_at_long_wavelengths": 1.59, "electronic_permittivity": 2.52, "refractive_index_at_589_nm": 1.65, "refractive_index_at_589_nm_by_polarisation": {"across c": 1.66, "along c": 1.64}, "birefringence_at_long_wavelengths": 0.021, "birefringence_at_589_nm": 0.02, "abbe_number": null, "onset_of_direct_absorption_at_1_per_μm_eV": 2.43, "onset_above_band_gap_eV": 0.19, "onset_of_direct_absorption_at_10_per_μm_eV": 3.8, "direct_absorption_at_589_nm_per_μm": 0, "efficiency_of_an_ideal_solar_cell_0.5_μm_thick_by_direct_absorption_percent": 12.7}, "ground_state": {"method": "r²SCAN+U", "program": "dft", "energy_above_hull_meV_per_atom": 122, "magnetic_order": "antiferromagnetic", "kind_of_order_is_decided_in_this_method": false}, "notes_on_the_results": {"notes": ["Every transition is moved up by 1.98 eV, which makes the least direct gap 2.24 eV, as in HSE06. That is also its band gap.", "The transition across r²SCAN+U's least direct gap, at Γ, is forbidden or nearly so: its Kane energy 2|p|²/m is under 0.01 eV. No transition at that point up to 3.0 eV higher has a mean Kane energy of 1 eV.", "Up to 9 eV, the mean ε₂, smoothed by 0.1 eV, has peaks of 0.56 at 2.8 eV, 1.2 at 3.9 eV and 0.62 at 4.3 eV.", "The mean index rises by 0.0909 from 656 to 486 nm, for an Abbe number of 7.2, which doesn't count, since the crystal absorbs at or near those wavelengths.", "Sunlight (AM1.5G) offers 10.0 mA/cm² above the band gap of 2.24 eV, of which a film 500 nm thick on a mirror, with no reflection at its front, absorbs 7.2. With only the radiative loss of a perfect absorber with that gap, a film's efficiency would be 12.7%. That is as uncertain as the absorption near the edge.", "The shift exceeds the gap that it corrects, so the strength of the absorption near the edge is uncertain. Where that absorption is strong, the index is uncertain too, even at long wavelengths. In a magnet one shift for all transitions is crude, and those within an ion's own shell, which colour many such crystals, are missing.", "The remaining notes are on the crystal's structure and ground state.", "The magnetic order is undecided, since the lowest states are too close to rank with confidence."]}, "run_times": {"this_property": ["HSE06 single point with band energies (18 atoms, 48 k-points, bands at 5 k-points, spin-polarised): 89 s on 16 vCPUs (AMD EPYC).", "r²SCAN+U single point with independent-particle optics (18 atoms, 196 k-points, 151 bands, k·p interpolation between the k-points, spin-polarised): 60 s on 16 vCPUs (AMD EPYC).", "r²SCAN+U single point with independent-particle optics (18 atoms, 196 k-points, 1 k-point for the optics, 31 empty bands, spin-polarised): 41 s on 16 vCPUs (AMD EPYC).", "Together these used 51 vCPU-minutes."]}}